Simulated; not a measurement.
{"formula": "Ba(NH3)2(BH4)2", "space_group": "Pnc2", "property": "Raman spectrum", "method": {"name": "harmonic modes at Γ, from force constants by displacements in r²SCAN+rVV10, and Born charges and Raman tensors by perturbation theory in r²SCAN, with Placzek's formula for a powder's areas at 532 nm and 300 K, off resonance", "program": "The DFT code, with our own scripts for the modes, their symmetries and their areas", "known_error": "In our tests on 40 insulators, half of 110 measured Raman lines were met within 1.4%, and nine in ten within 7%."}, "notes": ["Strongest means of largest area. Widths aren't calculated, and a narrow line may stand taller.", "A mode whose frequency is imaginary or zero has no Raman strength.", "Only a few kinds of bond are examined in naming a mode's motion, so it may also stretch others.", "Polar modes are given at their transverse frequencies, with only the Raman area that is scattered within about 15 cm⁻¹ of those. Their longitudinal and oblique waves scatter at other frequencies, and are left out of the lines, the total and the shares.", "A negative frequency is an imaginary one.", "Stability away from Γ wasn't calculated.", "The remaining notes are on the crystal's structure and ground state.", "The gap in r²SCAN+rVV10 is typically 20 to 30% too narrow, by our tests."], "caution": "Some of these results are doubtful; see the notes after them.", "values": {"lines_allowed_by_symmetry": 111, "strongest_line_cm-1": null, "strongest_line_percent_of_area": null, "strongest_line_efficiency_1e-9_per_cm_per_sr": null, "total_efficiency_1e-9_per_cm_per_sr": null, "lines": [{"frequency_cm-1": -13, "symmetry": "B1", "area_percent_of_strongest": null, "kinetic_energy_and_motion": "N 50%, H 39%; shifts NH₃ groups"}, {"frequency_cm-1": 40, "symmetry": "B2", "area_percent_of_strongest": null, "kinetic_energy_and_motion": "Ba 78%"}, {"frequency_cm-1": 57, "symmetry": "B1", "area_percent_of_strongest": null, "kinetic_energy_and_motion": "Ba 73%, N 17%"}, {"frequency_cm-1": 57, "symmetry": "A2", "area_percent_of_strongest": null, "kinetic_energy_and_motion": "Ba 53%, H 40%"}, {"frequency_cm-1": 68, "symmetry": "A1", "area_percent_of_strongest": null, "kinetic_energy_and_motion": "N 45%, Ba 25%, H 19%; shifts NH₃ groups"}, {"frequency_cm-1": 75, "symmetry": "B2", "area_percent_of_strongest": null, "kinetic_energy_and_motion": "H 82%; turns NH₃ groups"}, {"frequency_cm-1": 80, "symmetry": "A2", "area_percent_of_strongest": null, "kinetic_energy_and_motion": "H 60%, Ba 29%; turns NH₃ groups"}, {"frequency_cm-1": 97, "symmetry": "B2", "area_percent_of_strongest": null, "kinetic_energy_and_motion": "N 77%, H 20%; shifts NH₃ groups"}, {"frequency_cm-1": 97, "symmetry": "A2", "area_percent_of_strongest": null, "kinetic_energy_and_motion": "N 73%, H 16%; shifts NH₃ groups"}, {"frequency_cm-1": 105, "symmetry": "A1", "area_percent_of_strongest": null, "kinetic_energy_and_motion": "H 95%; turns NH₃ groups"}, {"frequency_cm-1": 112, "symmetry": "B1", "area_percent_of_strongest": null, "kinetic_energy_and_motion": "H 92%; turns NH₃ groups"}, {"frequency_cm-1": 114, "symmetry": "A2", "area_percent_of_strongest": null, "kinetic_energy_and_motion": "N 61%, H 38%; shifts NH₃ groups"}, {"frequency_cm-1": 114, "symmetry": "B2", "area_percent_of_strongest": null, "kinetic_energy_and_motion": "H 34%, B 29%, Ba 20%"}, {"frequency_cm-1": 123, "symmetry": "B1", "area_percent_of_strongest": null, "kinetic_energy_and_motion": "B 52%, H 31%, N 16%; shifts BH₄ groups"}, {"frequency_cm-1": 141, "symmetry": "A1", "area_percent_of_strongest": null, "kinetic_energy_and_motion": "N 74%, H 24%; shifts NH₃ groups"}, {"frequency_cm-1": 155, "symmetry": "B1", "area_percent_of_strongest": null, "kinetic_energy_and_motion": "N 54%, Ba 24%, H 20%; shifts NH₃ groups"}, {"frequency_cm-1": 156, "symmetry": "B2", "area_percent_of_strongest": null, "kinetic_energy_and_motion": "H 46%, N 37%, B 17%"}, {"frequency_cm-1": 162, "symmetry": "A1", "area_percent_of_strongest": null, "kinetic_energy_and_motion": "B 55%, H 26%, N 19%; shifts BH₄ groups"}, {"frequency_cm-1": 168, "symmetry": "B1", "area_percent_of_strongest": null, "kinetic_energy_and_motion": "H 50%, B 39%"}, {"frequency_cm-1": 182, "symmetry": "A2", "area_percent_of_strongest": null, "kinetic_energy_and_motion": "B 59%, H 29%; shifts BH₄ groups"}, {"frequency_cm-1": 185, "symmetry": "B2", "area_percent_of_strongest": null, "kinetic_energy_and_motion": "B 66%, H 33%; shifts BH₄ groups"}, {"frequency_cm-1": 195, "symmetry": "A1", "area_percent_of_strongest": null, "kinetic_energy_and_motion": "H 69%, B 28%; turns BH₄ groups"}, {"frequency_cm-1": 202, "symmetry": "B1", "area_percent_of_strongest": null, "kinetic_energy_and_motion": "B 43%, H 33%, N 18%; shifts BH₄ groups"}, {"frequency_cm-1": 209, "symmetry": "B2", "area_percent_of_strongest": null, "kinetic_energy_and_motion": "N 65%, Ba 19%; shifts NH₃ groups"}, {"frequency_cm-1": 216, "symmetry": "B1", "area_percent_of_strongest": null, "kinetic_energy_and_motion": "N 54%, Ba 22%; shifts NH₃ groups"}, {"frequency_cm-1": 218, "symmetry": "A1", "area_percent_of_strongest": null, "kinetic_energy_and_motion": "N 40%, B 39%, H 22%"}, {"frequency_cm-1": 224, "symmetry": "A2", "area_percent_of_strongest": null, "kinetic_energy_and_motion": "B 65%, H 23%; shifts BH₄ groups"}, {"frequency_cm-1": 237, "symmetry": "A2", "area_percent_of_strongest": null, "kinetic_energy_and_motion": "N 70%, H 22%; shifts NH₃ groups"}, {"frequency_cm-1": 242, "symmetry": "B2", "area_percent_of_strongest": null, "kinetic_energy_and_motion": "B 63%, H 29%; shifts BH₄ groups"}, {"frequency_cm-1": 250, "symmetry": "A1", "area_percent_of_strongest": null, "kinetic_energy_and_motion": "N 42%, B 34%, H 24%"}, {"frequency_cm-1": 275, "symmetry": "A2", "area_percent_of_strongest": null, "kinetic_energy_and_motion": "H 54%, B 40%"}, {"frequency_cm-1": 279, "symmetry": "A1", "area_percent_of_strongest": null, "kinetic_energy_and_motion": "H 54%, B 42%"}, {"frequency_cm-1": 295, "symmetry": "B1", "area_percent_of_strongest": null, "kinetic_energy_and_motion": "H 59%, B 39%"}, {"frequency_cm-1": 304, "symmetry": "B2", "area_percent_of_strongest": null, "kinetic_energy_and_motion": "H 77%, B 18%; turns BH₄ groups"}, {"frequency_cm-1": 314, "symmetry": "B2", "area_percent_of_strongest": null, "kinetic_energy_and_motion": "H 84%; turns BH₄ groups"}, {"frequency_cm-1": 320, "symmetry": "A2", "area_percent_of_strongest": null, "kinetic_energy_and_motion": "H 87%; turns BH₄ groups"}, {"frequency_cm-1": 327, "symmetry": "A2", "area_percent_of_strongest": null, "kinetic_energy_and_motion": "H 61%, B 35%"}, {"frequency_cm-1": 334, "symmetry": "B1", "area_percent_of_strongest": null, "kinetic_energy_and_motion": "H 86%; turns BH₄ groups"}, {"frequency_cm-1": 346, "symmetry": "B1", "area_percent_of_strongest": null, "kinetic_energy_and_motion": "H 92%; turns NH₃ groups"}, {"frequency_cm-1": 356, "symmetry": "A1", "area_percent_of_strongest": null, "kinetic_energy_and_motion": "H 97%; turns BH₄ groups"}, {"frequency_cm-1": 388, "symmetry": "A1", "area_percent_of_strongest": null, "kinetic_energy_and_motion": "H 93%; turns NH₃ groups"}, {"frequency_cm-1": 417, "symmetry": "B2", "area_percent_of_strongest": null, "kinetic_energy_and_motion": "H 94%; turns NH₃ groups"}, {"frequency_cm-1": 437, "symmetry": "A1", "area_percent_of_strongest": null, "kinetic_energy_and_motion": "H 91%; turns NH₃ groups"}, {"frequency_cm-1": 438, "symmetry": "A2", "area_percent_of_strongest": null, "kinetic_energy_and_motion": "H 92%; turns NH₃ groups"}, {"frequency_cm-1": 444, "symmetry": "B2", "area_percent_of_strongest": null, "kinetic_energy_and_motion": "H 92%; turns NH₃ groups"}, {"frequency_cm-1": 445, "symmetry": "B1", "area_percent_of_strongest": null, "kinetic_energy_and_motion": "H 91%; turns NH₃ groups"}, {"frequency_cm-1": 458, "symmetry": "A2", "area_percent_of_strongest": null, "kinetic_energy_and_motion": "H 94%; turns NH₃ groups"}, {"frequency_cm-1": 475, "symmetry": "B2", "area_percent_of_strongest": null, "kinetic_energy_and_motion": "H 99%; turns BH₄ groups"}, {"frequency_cm-1": 481, "symmetry": "A1", "area_percent_of_strongest": null, "kinetic_energy_and_motion": "H 99%; turns BH₄ groups"}, {"frequency_cm-1": 490, "symmetry": "B1", "area_percent_of_strongest": null, "kinetic_energy_and_motion": "H 99%; turns BH₄ groups"}, {"frequency_cm-1": 497, "symmetry": "A2", "area_percent_of_strongest": null, "kinetic_energy_and_motion": "H 100%; turns BH₄ groups"}, {"frequency_cm-1": 1074, "symmetry": "B1", "area_percent_of_strongest": null, "kinetic_energy_and_motion": "H 83%, B 17%; bends BH₄ groups"}, {"frequency_cm-1": 1077, "symmetry": "B2", "area_percent_of_strongest": null, "kinetic_energy_and_motion": "H 84%, B 16%; bends BH₄ groups"}, {"frequency_cm-1": 1081, "symmetry": "A1", "area_percent_of_strongest": null, "kinetic_energy_and_motion": "H 83%, B 17%; bends BH₄ groups"}, {"frequency_cm-1": 1089, "symmetry": "A2", "area_percent_of_strongest": null, "kinetic_energy_and_motion": "H 85%, B 15%; bends BH₄ groups"}, {"frequency_cm-1": 1127, "symmetry": "B2", "area_percent_of_strongest": null, "kinetic_energy_and_motion": "H 85%, B 15%; bends BH₄ groups"}, {"frequency_cm-1": 1131, "symmetry": "A2", "area_percent_of_strongest": null, "kinetic_energy_and_motion": "H 85%; bends BH₄ groups"}, {"frequency_cm-1": 1132, "symmetry": "B1", "area_percent_of_strongest": null, "kinetic_energy_and_motion": "H 84%, B 16%; bends BH₄ groups"}, {"frequency_cm-1": 1138, "symmetry": "A1", "area_percent_of_strongest": null, "kinetic_energy_and_motion": "H 85%; bends BH₄ groups"}, {"frequency_cm-1": 1144, "symmetry": "B1", "area_percent_of_strongest": null, "kinetic_energy_and_motion": "H 84%, B 16%; bends BH₄ groups"}, {"frequency_cm-1": 1148, "symmetry": "B2", "area_percent_of_strongest": null, "kinetic_energy_and_motion": "H 84%, B 16%; bends BH₄ groups"}, {"frequency_cm-1": 1149, "symmetry": "A1", "area_percent_of_strongest": null, "kinetic_energy_and_motion": "H 84%, B 16%; bends BH₄ groups"}, {"frequency_cm-1": 1159, "symmetry": "A2", "area_percent_of_strongest": null, "kinetic_energy_and_motion": "H 85%; bends BH₄ groups"}, {"frequency_cm-1": 1168, "symmetry": "B2", "area_percent_of_strongest": null, "kinetic_energy_and_motion": "H 85%; bends NH₃ groups"}, {"frequency_cm-1": 1180, "symmetry": "B1", "area_percent_of_strongest": null, "kinetic_energy_and_motion": "H 86%; bends NH₃ groups"}, {"frequency_cm-1": 1236, "symmetry": "A2", "area_percent_of_strongest": null, "kinetic_energy_and_motion": "H 85%; bends NH₃ groups"}, {"frequency_cm-1": 1237, "symmetry": "A1", "area_percent_of_strongest": null, "kinetic_energy_and_motion": "H 86%; bends NH₃ groups"}, {"frequency_cm-1": 1239, "symmetry": "B2", "area_percent_of_strongest": null, "kinetic_energy_and_motion": "H 100%; bends BH₄ groups"}, {"frequency_cm-1": 1244, "symmetry": "A2", "area_percent_of_strongest": null, "kinetic_energy_and_motion": "H 100%; bends BH₄ groups"}, {"frequency_cm-1": 1247, "symmetry": "B1", "area_percent_of_strongest": null, "kinetic_energy_and_motion": "H 100%; bends BH₄ groups"}, {"frequency_cm-1": 1253, "symmetry": "A1", "area_percent_of_strongest": null, "kinetic_energy_and_motion": "H 99%; bends BH₄ groups"}, {"frequency_cm-1": 1274, "symmetry": "A2", "area_percent_of_strongest": null, "kinetic_energy_and_motion": "H 100%; bends BH₄ groups"}, {"frequency_cm-1": 1276, "symmetry": "A1", "area_percent_of_strongest": null, "kinetic_energy_and_motion": "H 100%; bends BH₄ groups"}, {"frequency_cm-1": 1276, "symmetry": "B2", "area_percent_of_strongest": null, "kinetic_energy_and_motion": "H 100%; bends BH₄ groups"}, {"frequency_cm-1": 1277, "symmetry": "B1", "area_percent_of_strongest": null, "kinetic_energy_and_motion": "H 100%; bends BH₄ groups"}, {"frequency_cm-1": 1629, "symmetry": "A1", "area_percent_of_strongest": null, "kinetic_energy_and_motion": "H 95%; bends NH₃ groups"}, {"frequency_cm-1": 1630, "symmetry": "A2", "area_percent_of_strongest": null, "kinetic_energy_and_motion": "H 95%; bends NH₃ groups"}, {"frequency_cm-1": 1632, "symmetry": "B2", "area_percent_of_strongest": null, "kinetic_energy_and_motion": "H 94%; bends NH₃ groups"}, {"frequency_cm-1": 1637, "symmetry": "B1", "area_percent_of_strongest": null, "kinetic_energy_and_motion": "H 95%; bends NH₃ groups"}, {"frequency_cm-1": 1644, "symmetry": "B2", "area_percent_of_strongest": null, "kinetic_energy_and_motion": "H 95%; bends NH₃ groups"}, {"frequency_cm-1": 1651, "symmetry": "B1", "area_percent_of_strongest": null, "kinetic_energy_and_motion": "H 94%; bends NH₃ groups"}, {"frequency_cm-1": 1652, "symmetry": "A2", "area_percent_of_strongest": null, "kinetic_energy_and_motion": "H 95%; bends NH₃ groups"}, {"frequency_cm-1": 1662, "symmetry": "A1", "area_percent_of_strongest": null, "kinetic_energy_and_motion": "H 94%; bends NH₃ groups"}, {"frequency_cm-1": 2327, "symmetry": "B1", "area_percent_of_strongest": null, "kinetic_energy_and_motion": "H 95%; stretches B–H"}, {"frequency_cm-1": 2327, "symmetry": "B2", "area_percent_of_strongest": null, "kinetic_energy_and_motion": "H 97%; stretches B–H"}, {"frequency_cm-1": 2338, "symmetry": "A1", "area_percent_of_strongest": null, "kinetic_energy_and_motion": "H 98%; stretches B–H"}, {"frequency_cm-1": 2340, "symmetry": "A2", "area_percent_of_strongest": null, "kinetic_energy_and_motion": "H 98%; stretches B–H"}, {"frequency_cm-1": 2354, "symmetry": "B1", "area_percent_of_strongest": null, "kinetic_energy_and_motion": "H 95%; stretches B–H"}, {"frequency_cm-1": 2361, "symmetry": "B2", "area_percent_of_strongest": null, "kinetic_energy_and_motion": "H 93%; stretches B–H"}, {"frequency_cm-1": 2371, "symmetry": "A1", "area_percent_of_strongest": null, "kinetic_energy_and_motion": "H 93%; stretches B–H"}, {"frequency_cm-1": 2383, "symmetry": "A2", "area_percent_of_strongest": null, "kinetic_energy_and_motion": "H 92%; stretches B–H antisymmetrically"}, {"frequency_cm-1": 2386, "symmetry": "B2", "area_percent_of_strongest": null, "kinetic_energy_and_motion": "H 91%; stretches B–H antisymmetrically"}, {"frequency_cm-1": 2389, "symmetry": "B1", "area_percent_of_strongest": null, "kinetic_energy_and_motion": "H 91%; stretches B–H antisymmetrically"}, {"frequency_cm-1": 2403, "symmetry": "A1", "area_percent_of_strongest": null, "kinetic_energy_and_motion": "H 90%; stretches B–H antisymmetrically"}, {"frequency_cm-1": 2403, "symmetry": "A2", "area_percent_of_strongest": null, "kinetic_energy_and_motion": "H 91%; stretches B–H antisymmetrically"}, {"frequency_cm-1": 2416, "symmetry": "B1", "area_percent_of_strongest": null, "kinetic_energy_and_motion": "H 90%; stretches B–H antisymmetrically"}, {"frequency_cm-1": 2420, "symmetry": "B2", "area_percent_of_strongest": null, "kinetic_energy_and_motion": "H 90%; stretches B–H antisymmetrically"}, {"frequency_cm-1": 2426, "symmetry": "A1", "area_percent_of_strongest": null, "kinetic_energy_and_motion": "H 90%; stretches B–H antisymmetrically"}, {"frequency_cm-1": 2437, "symmetry": "A2", "area_percent_of_strongest": null, "kinetic_energy_and_motion": "H 90%; stretches B–H antisymmetrically"}, {"frequency_cm-1": 3419, "symmetry": "B1", "area_percent_of_strongest": null, "kinetic_energy_and_motion": "H 98%; stretches N–H symmetrically"}, {"frequency_cm-1": 3419, "symmetry": "B2", "area_percent_of_strongest": null, "kinetic_energy_and_motion": "H 98%; stretches N–H symmetrically"}, {"frequency_cm-1": 3423, "symmetry": "A1", "area_percent_of_strongest": null, "kinetic_energy_and_motion": "H 98%; stretches N–H symmetrically"}, {"frequency_cm-1": 3425, "symmetry": "A2", "area_percent_of_strongest": null, "kinetic_energy_and_motion": "H 98%; stretches N–H symmetrically"}, {"frequency_cm-1": 3515, "symmetry": "A1", "area_percent_of_strongest": null, "kinetic_energy_and_motion": "H 92%; stretches N–H antisymmetrically"}, {"frequency_cm-1": 3515, "symmetry": "A2", "area_percent_of_strongest": null, "kinetic_energy_and_motion": "H 92%; stretches N–H antisymmetrically"}, {"frequency_cm-1": 3518, "symmetry": "B2", "area_percent_of_strongest": null, "kinetic_energy_and_motion": "H 92%; stretches N–H antisymmetrically"}, {"frequency_cm-1": 3519, "symmetry": "B1", "area_percent_of_strongest": null, "kinetic_energy_and_motion": "H 92%; stretches N–H antisymmetrically"}, {"frequency_cm-1": 3541, "symmetry": "B2", "area_percent_of_strongest": null, "kinetic_energy_and_motion": "H 92%; stretches N–H antisymmetrically"}, {"frequency_cm-1": 3541, "symmetry": "B1", "area_percent_of_strongest": null, "kinetic_energy_and_motion": "H 92%; stretches N–H antisymmetrically"}, {"frequency_cm-1": 3542, "symmetry": "A1", "area_percent_of_strongest": null, "kinetic_energy_and_motion": "H 92%; stretches N–H antisymmetrically"}, {"frequency_cm-1": 3544, "symmetry": "A2", "area_percent_of_strongest": null, "kinetic_energy_and_motion": "H 92%; stretches N–H antisymmetrically"}], "optical_modes_by_where_symmetry_allows_them": {"Raman": "28A2", "Raman and infrared": "27A1 + 28B1 + 28B2"}, "mean_electronic_permittivity": 2.49}, "structure": {"cell": {"a": 6.652, "b": 6.598, "c": 8.256}, "sites": [["Ba", "2a", 0, 0, 0.0142], ["B", "4c", 0.2265, 0.2538, 0.2597], ["N", "4c", 0.3136, 0.6999, 0.0123], ["H", "4c", 0.1187, 0.1458, 0.6699], ["H", "4c", 0.1164, 0.1536, 0.3486], ["H", "4c", 0.2667, 0.5661, 0.964], ["H", "4c", 0.333, 0.1393, 0.1818], ["H", "4c", 0.3293, 0.1305, 0.8404], ["H", "4c", 0.3646, 0.6649, 0.125], ["H", "4c", 0.4387, 0.7596, 0.449]], "relaxed_in": "r²SCAN+rVV10", "starting_structure": "a measured one from the Crystallography Open Database"}, "ground_state": {"method": "r²SCAN+rVV10", "program": "dft", "energy_above_hull_meV_per_atom": 2, "magnetic_order": "none"}, "notes_on_the_results": {"notes": ["Its lines under 50 cm⁻¹ aren't counted among the strongest, in the shares or in the efficiencies. They lie close to the laser's own line, and their areas go nearly as the inverse square of an unsure frequency. As calculated, and in percent of the strongest line above 50 cm⁻¹, the area is under 1 at 40 cm⁻¹.", "By the unsettled areas, the line of largest area above 50 cm⁻¹, at 2338 cm⁻¹ and of symmetry A1, has an efficiency of 159 × 10⁻⁹ per cm and steradian, and 26% of the area of all the transverse lines above 50 cm⁻¹. Together, they have 599 × 10⁻⁹ per cm and steradian.", "No strongest line or area counts as a value, since the lowest mode, which came out slightly imaginary, may really be among the lines.", "In the vibration at 2338 cm⁻¹, with the largest move of an atom taken as 0.1 Å, the first-order changes of length include +0.03 to +0.11 Å for B–H (1.22 to 1.23 Å long) and 0.00 to +0.02 Å for Ba–H (2.76 to 3.10 Å long, and changing most at 3.04).", "For the three strongest lines above 50 cm⁻¹ by the unsettled areas, the sites with at least 15% of the kinetic energy are: H2 (72%) in the A1 line at 2338 cm⁻¹; H7 (41%), H3 (37%) and H6 (20%) in the A1 line at 3423 cm⁻¹; H1 (61%) and H2 (15%) in the A1 line at 2371 cm⁻¹. An element's sites are numbered in the structure's order.", "The lowest frequency is too near zero to tell whether the crystal would distort, since for such a vibration a real one under 60 cm⁻¹ can't be told from an imaginary one.", "The remaining notes are on the crystal's structure and ground state.", "Its volume ends 9% smaller than in the measured structure from which it began. The calculation leaves out thermal and zero-point expansion."]}, "run_times": {"this_property": ["r²SCAN+rVV10 finite-difference Γ-point phonons with their ground state (38 atoms, 36 k-points): 3.3 min on 16 vCPUs (AMD EPYC).", "r²SCAN DFPT permittivity and Born charges with their ground state (38 atoms, 36 k-points, further k-points of its own for the field's response): 16 s on 16 vCPUs (AMD EPYC).", "r²SCAN DFPT Raman tensors and χ⁽²⁾ with their ground state (38 atoms, 18 k-points, 3×3×3 k-mesh for the density and further k-points of its own for the field's response): 50 s on 16 vCPUs (AMD EPYC).", "Together these used 71 vCPU-minutes."]}}